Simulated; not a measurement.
{"formula": "Cu2SiTe2Se", "space_group": "Cmc2_1", "property": "electronic permittivity and Born charges", "method": {"name": "HSE06 perturbation theory, with the ions held, on the structure from r²SCAN", "program": "dft", "known_error": "In our tests of HSE06 on 19 crystals without moments, the electronic permittivity was typically 2% from the measured one, and at worst 35% too low."}, "notes": ["The structure's stability wasn't tested in HSE06.", "The values leave out spin–orbit coupling.", "The remaining notes are on the crystal's structure and ground state.", "r²SCAN puts Cu's and Ag's filled d levels too high, so such a compound's gap is typically 0.6 to 1.1 eV too narrow, and can close."], "caution": "Some of these results are doubtful; see the notes after them.", "structure": {"cell": {"a": 12.328, "b": 7.022, "c": 6.695}, "sites": [["Cu", "8b", 0.1559, 0.1746, 0], ["Si", "4a", 0, 0.3454, 0.4967], ["Te", "8b", 0.1651, 0.1727, 0.3803], ["Se", "4a", 0, 0.34, 0.8654]], "relaxed_in": "r²SCAN", "starting_structure": "a calculated one from the Alexandria database"}, "values": {"electronic_permittivity": null, "refractive_index": null, "principal_refractive_indices": null, "birefringence": null, "reflectance_below_the_gap": null, "electronic_polarisability_Å3_per_formula_unit": null, "electronic_permittivity_tensor": null, "born_charges_e": null}, "ground_state": {"method": "r²SCAN", "program": "dft", "energy_above_hull_meV_per_atom": 65, "magnetic_order": "none"}, "notes_on_the_results": {"notes": ["The numbers that follow are only as calculated, and are too unsure to count as results. The response to a field didn't converge with the k-points of our usual mesh, and no finer one was run. The DFT code puts the error of ε∞ at 0.52.", "Electronic permittivity ε∞, with the ions held: 9.58 along a, 9.26 along b and 10.72 along c, with a mean of 9.85. Well below the gap and above the vibrations, the mean gives a refractive index of 3.139, and the birefringence is 0.231.", "Born charges in e, as means over directions: Cu +0.70 (principal values +0.50, +0.76 and +0.84), Si +2.70 (principal values +2.48, +2.57 and +3.04), Te −1.16 (principal values −1.56, −1.01 and −0.91), Se −1.78 (principal values −3.43, −1.01 and −0.91).", "Where the gap without exact exchange is narrow or closed, as it is here, HSE06's electronic permittivity can be far off."]}, "run_times": {"this_property": ["HSE06 single point (12 atoms, 36 k-points): 33 s on 16 vCPUs (AMD EPYC).", "HSE06 DFPT permittivity and Born charges with their ground state (12 atoms, 36 k-points, 8×8×8 k-mesh for the field's response in a reduced basis, 2×2×2 k-mesh for the exact exchange in that response): 45 min on 32 vCPUs (Intel Xeon).", "Together these used 24 vCPU-hours."]}}